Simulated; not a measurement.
{"formula": "ScCuAu4Al2", "space_group": "R-3m", "property": "Mössbauer parameters", "of": {"nucleus": "197Au"}, "method": {"name": "r²SCAN", "program": "dft", "known_error": "Those of linear gold(I) were 11 to 38% too small, and those of square-planar gold(III) up to 1.9 mm/s off, most of all where the measured one is near zero."}, "notes": ["Spin–orbit coupling is left out, which can move the gradients at and beside Au. In our tests it moved some heavy elements' by next to nothing, and Bi's in Bi₂Se₃ by over half.", "The line was fitted to shifts from −1.47 to +2.45 mm/s, so one outside that range may be further off."], "caution": "Some of these results are doubtful; see the notes after them.", "structure": {"cell": {"a": 4.406, "c": 23.823}, "sites": [["Sc", "3a", 0, 0, 0], ["Cu", "3b", 0, 0, 0.5], ["Au", "6c", 0, 0, 0.1285], ["Au", "6c", 0, 0, 0.3891], ["Al", "6c", 0, 0, 0.2449]], "relaxed_in": "r²SCAN", "starting_structure": "a calculated one from the Alexandria database"}, "values": {"sites": {"Au1": {"isomer_shift_mm_per_s": null, "quadrupole_splitting_mm_per_s": 0.15, "Vzz_1e21_V_per_m2": 1.43, "asymmetry": 0, "Vzz_axis": "along c (towards a neighbouring Al)"}, "Au2": {"isomer_shift_mm_per_s": null, "quadrupole_splitting_mm_per_s": 0.58, "Vzz_1e21_V_per_m2": 5.47, "asymmetry": 0, "Vzz_axis": "along c (towards a neighbouring Cu)"}}}, "ground_state": {"method": "r²SCAN", "program": "dft", "energy_above_hull_meV_per_atom": 85, "magnetic_order": "none"}, "notes_on_the_results": {"notes": ["The parameters are for atoms at rest. Velocities are for the γ ray of 77.3 keV. The splitting has the sign of eQVzz, for the ground level's tabulated quadrupole moment Q of +547 mb (Stone, IAEA, INDC(NDS)-0833, 2021). A site's number counts its element's sites in the structure's order.", "At Au1 the isomer shift comes out as +2.31 mm/s.", "At Au1, a coarser mesh of k-points changes the quadrupole splitting by 0.02 mm/s.", "At Au2 the isomer shift comes out as +5.31 mm/s.", "At Au2, a coarser mesh of k-points changes the quadrupole splitting by 0.03 mm/s.", "By Löwdin's projections in the DFT code, Au1's d orbitals hold 9.66 electrons, and dxy + dx²−y² − (dxz + dyz)/2 − dz² is +0.01, with z along the axis of Vzz; Au2's d orbitals hold 9.62 electrons, and dxy + dx²−y² − (dxz + dyz)/2 − dz² is −0.05, with z along the axis of Vzz. These counts move charge from anions to cations, so they compare only between sites with like neighbours, and to about 0.03 electron. A positive imbalance makes Vzz more positive, but uneven p orbitals, which aren't counted, often outweigh it.", "The isomer shift is against a source in Pt, from the density at the nucleus by a straight line that is fitted to the measured shifts of 12 sites. It misses those by nearly a fifth of their range, so the shift isn't given as a value."]}, "run_times": {"this_property": ["r²SCAN single point with electric field gradients (8 atoms, 3,200 k-points): 64 s on 4 vCPUs (Intel Xeon).", "r²SCAN single point with electric field gradients on a coarser k-mesh as a check (8 atoms, 1,728 k-points): 78 s on 4 vCPUs (Intel Xeon).", "r²SCAN single point (8 atoms, 864 k-points): 13 s on 4 vCPUs (AMD EPYC).", "Together these used 10 vCPU-minutes."]}}